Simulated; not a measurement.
{"formula": "SnSbAs", "space_group": "Imm2", "property": "Mössbauer parameters", "of": {"nucleus": "121Sb"}, "method": {"name": "r²SCAN+rVV10", "program": "dft", "known_error": "In our tests its isomer shifts missed 16 measured ones by 0.5 mm/s on average, and its quadrupole couplings missed 83 measured ones of various elements, three of them Sb's, by 10% in the median."}, "notes": ["The parameters are for atoms at rest. Velocities are for the γ ray of 37.13 keV. The coupling is eQVzz, for the ground level's tabulated quadrupole moment Q of −543 mb (Stone, IAEA, INDC(NDS)-0833, 2021). A site's number counts its element's sites in the structure's order.", "The isomer shift is against InSb, from the density at the nucleus by a straight line that is fitted to the measured shifts of 16 sites. In our tests that line put InSb itself at +0.47 mm/s, and not at zero. How well it ranks similar crystals hasn't been tested.", "Spin–orbit coupling is left out, which can move the gradients at and beside Sn and Sb. In our tests it moved some heavy elements' by next to nothing, and Bi's in Bi₂Se₃ by over half."], "values": {"sites": {"Sb1": {"isomer_shift_mm_per_s": -3.54, "quadrupole_coupling_mm_per_s": 3.51, "Vzz_1e21_V_per_m2": -8.01, "asymmetry": 0.39, "Vzz_axis": "along c (towards a neighbouring Sb)"}, "Sb2": {"isomer_shift_mm_per_s": -1.35, "quadrupole_coupling_mm_per_s": -2.6, "Vzz_1e21_V_per_m2": 5.94, "asymmetry": 0.59, "Vzz_axis": "along c (towards a neighbouring Sb)"}}, "mean_isomer_shift_mm_per_s": -2.44}, "structure": {"cell": {"a": 4.102, "b": 12.245, "c": 6.288}, "sites": [["Sn", "4d", 0, 0.3226, 0], ["Sb", "2a", 0, 0, 0.0316], ["Sb", "2a", 0, 0, 0.5775], ["As", "4d", 0, 0.3327, 0.5702]], "relaxed_in": "r²SCAN+rVV10", "starting_structure": "a calculated one from the Alexandria database"}, "ground_state": {"method": "r²SCAN+rVV10", "program": "dft", "energy_above_hull_meV_per_atom": 44, "magnetic_order": "none"}, "notes_on_the_results": {"notes": ["By Löwdin's projections, Sb1's valence shell holds 1.79 s and 2.92 p electrons, of which the p orbital along the axis of Vzz holds 1.02 electrons, and the two across it 0.95 each on average; Sb2's valence shell holds 1.67 s and 3.31 p electrons, of which the p orbital along the axis of Vzz holds 1.06 electrons, and the two across it 1.12 each on average. These counts move charge from anions to cations, so they compare only between sites with like neighbours, and to about 0.03 electron. In our tests an imbalance of under 0.2 electron followed the gradient poorly. In a few test crystals an s electron was worth about −19 mm/s of shift, and a p electron +1."]}, "run_times": {"this_property": ["r²SCAN+rVV10 single point with electric field gradients, 2 runs (6 atoms): 15 s (1,280 k-points) and 28 s (2,560 k-points) on 16 vCPUs (AMD EPYC).", "r²SCAN+rVV10 single point (6 atoms, 540 k-points): 40 s on 4 vCPUs (AMD EPYC).", "Together these used 14 vCPU-minutes."]}}